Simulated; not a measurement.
{"formula": "LaInO3", "space_group": "Pnma", "property": "a calculation that gave no result", "of": {"calculation": "a search for hops in a learned potential", "settings": {"ion": "O", "by": "interstitial"}}, "method": {"name": "a search for hops in a learned potential, for the crystal as relaxed in r²SCAN", "program": "UPET 0.3.1, and the DFT code"}, "notes": ["The remaining notes are on the crystal's structure and ground state.", "The gap in r²SCAN is typically 20 to 30% too narrow, by our tests."], "caution": "The crystal's structure or ground state is in some doubt; see the notes after the results.", "structure": {"cell": {"a": 5.949, "b": 8.252, "c": 5.734}, "sites": [["La", "4c", 0.0533, 0.25, 0.4845], ["In", "4a", 0, 0, 0], ["O", "4c", 0.4552, 0.25, 0.6129], ["O", "8d", 0.1984, 0.5598, 0.6961]], "relaxed_in": "r²SCAN", "starting_structure": "a measured one from the Crystallography Open Database"}, "ground_state": {"method": "r²SCAN", "program": "dft", "energy_above_hull_meV_per_atom": 0, "magnetic_order": "none"}, "notes_on_the_results": {"notes": ["No barrier is given for interstitial O, since the search in the learned potential failed to reach the saddle of a hop that may decide the barrier, and a second search, in PET-OMat, gave no sound path either. So DFT had no sound path to calculate. The search ran in the learned potential PET-MAD, in a supercell of 80 atoms that repeats every 11.5 Å, with the crystal's lattice held. The interstitial and its saddles were then relaxed again in a cell of 320 atoms (16.5 Å), whose energies are given. The potential has no notion of charge. The interstitial can rest in several forms. The lowest turned up only along one of the paths, and is a pair of O atoms 2.43 Å apart that share one O2 site. Form A, which is 1.25 eV higher, is at (0.33, 0.03, 0.05), with 1 In at 2.13 Å and 1 O at 1.45 Å. Form B, which is 1.28 eV higher, is a pair of O atoms 1.44 Å apart that share one O2 site. Form C, which is 1.31 eV higher, is a pair of O atoms 1.47 Å apart that share one O1 site. Form D, which is 1.31 eV higher, is at (0.08, 0.22, 0.90), with 1 In at 2.13 Å and 1 O at 1.46 Å. Energies are counted from the interstitial's lowest form. The interstitial's lowest hops are one from form B to form C, in which 3 atoms move together, by 2.36, 0.77 and 0.77 Å, with its saddle at 1.07 eV in the smaller cell; one from form A to form A, in which 2 atoms move together, by 2.28 and 0.90 Å, at 1.25 eV in the smaller cell; one from form B to form B, in which 3 atoms move together, by 1.95, 0.76 and 0.76 Å, at 1.28 eV in the smaller cell; one from form B to form B, in which 3 atoms move together, by 3.18, 0.77 and 0.76 Å, at 1.28 eV in the smaller cell; one from form A to form D, in which 2 atoms move together, by 3.17 and 0.80 Å, at 1.31 eV in the smaller cell. A saddle that is given only for the smaller cell couldn't be followed into the larger. Of 40 candidate hops, 18 were followed to a saddle. As the potential relaxes them, without DFT, the hops that it followed to a saddle cross the crystal along c at 1.25 eV, which is at best an upper limit. That figure doesn't count as a value. Halfway along, and roughly relaxed by the potential in the smaller cell, one hop whose saddle wasn't reached lies at 0.04 eV (though its saddle is probably over 0.34). The search broke down there, so that is no result. Its band had its highest image at 29.63 eV when given up, which is no result either. The search was then repeated with PET-OMat as the potential. As the potential relaxes them, without DFT, the hops that it followed to a saddle cross the crystal along b at 0.42 eV, which fails a check and may be far off. That figure doesn't count as a value. Halfway along, and roughly relaxed by the potential in the smaller cell, one hop whose saddle wasn't reached lies at 0.19 eV. The search broke down there, so that is no result. Its band had its highest image at 0.39 eV when given up, which is no result either. Every barrier, place, length and energy here, but the perfect crystal's, comes from structures that the learned potential relaxed and DFT didn't. Fixed settings of the search for hops, unless a run says otherwise: BFGS relaxes the defect's forms to 0.015 eV/Å or for 150 steps, whichever comes first. A band starts with 5 to 9 images between its ends, and has springs of 1 eV/Å² and the improved tangent. FIRE moves it to 0.3 eV/Å or for 25 steps, and then, with its top image climbing and looser limits for the others, to 0.04 eV/Å or for 80 steps. A band that passes a resting place is split there. A top image that hasn't settled is then moved on its own, by BFGS. A hop is given up if its ends relax to other places, if over 0.12 eV/Å is left on its top image, or if an atom jumps over 2.2 Å between images. In a larger cell BFGS relaxes each form and saddle to 0.01 eV/Å or for 110 steps, with a saddle kept from moving along its band. Any band still running 120 minutes into the search is stopped, and so is any relaxation at 180 minutes. Within one search, any second potential only recalculates the energies, with no atom moved, and its figures aren't given here.", "In hindsight, the atoms don't move in step in the hops whose moves are 1.95, 0.76 and 0.76 Å; and 3.17 and 0.80 Å, though they're said to move together. At the top of each path, at least one of them has under a third of the fastest one's pace, for the length of its move.", "The remaining notes are on the crystal's structure and ground state.", "Only estimates put some other structures of this formula higher, so one may still be lower. They rest partly on a stored DFT result in the DFT code's r²SCAN, and partly on structures that a learned potential relaxed, and DFT didn't."]}, "run_times": {"this_calculation": ["The learned potential PET-MAD, relaxations and nudged elastic bands for an interstitial's hops (81 atoms, at least 18 paths, minima and saddles relaxed again with 321 atoms): 2.1 h on 16 vCPUs (AMD EPYC).", "The learned potential PET-OMat, relaxations and nudged elastic bands for an interstitial's hops (81 atoms, at least 16 paths, minima and saddles relaxed again with 321 atoms): 64 min on 16 vCPUs (AMD EPYC).", "Together these used 51 vCPU-hours."]}}